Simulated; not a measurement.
{"formula": "La2O2(SO4)", "space_group": "C2/c", "property": "pair of antisites", "of": {"defect": "O and S on each other's sites", "charge": 0}, "method": {"name": "r²SCAN supercell, relaxed in a fixed cell", "program": "dft", "known_error": "It wasn't checked against measurement; in our tests larger cells changed it by up to 0.52 eV, and may change it by more where the two atoms aren't neighbours or leave their sites."}, "notes": ["Two nearby atoms of unlike elements, from among O and S, were exchanged in a supercell of 108 atoms that repeats every 11.3 Å, and all atoms were relaxed in the fixed cell.", "Only the neutral defect was calculated, though in a crystal with a gap a charged one may cost less.", "An element's sites are numbered in the order in which the structure lists them.", "The remaining notes are on the crystal's structure and ground state.", "The gap in r²SCAN is typically 20 to 30% too narrow, by our tests."], "values": {"energy_to_exchange_two_nearby_atoms_eV": 12.01}, "structure": {"cell": {"a": 14.409, "b": 4.288, "c": 8.389, "beta": 107.05}, "sites": [["La", "8f", 0.1673, 0.0057, 0.0836], ["S", "4e", 0, 0.442, 0.25], ["O", "8f", 0.001, 0.2387, 0.3941], ["O", "8f", 0.0888, 0.3657, 0.7931], ["O", "8f", 0.2473, 0.4869, 0.6236]], "relaxed_in": "r²SCAN", "starting_structure": "a calculated one from the Materials Project"}, "ground_state": {"method": "r²SCAN", "program": "dft", "energy_above_hull_meV_per_atom": 0, "magnetic_order": "none"}, "notes_on_the_results": {"notes": ["The cheapest pair that stays exchanged is O2–S (1.47 Å), whose exchange takes 12.01 eV.", "The mean distance to the atoms that were nearest to each site goes from 1.47 to 2.38 Å with S on O2's site (1 O) and from 1.48 to 1.67 Å with O on S's site (3 O and 1 S, which end at 1.43 to 2.38 Å). Those atoms are each site's nearest before the swap, and needn't be so afterwards. The distances that shorten by 0.4 Å or more, to under 3.6 Å, are 1 La–S from 3.40 to 2.96 Å, 1 O–S from 2.78 to 1.76 Å, 2 La–O from 3.60 to 3.07 Å and 1 O–O from 3.49 to 3.04 Å. One S atom moves by 0.6 Å.", "The crystal's gap in r²SCAN is 5.29 eV, and the swap leaves 4.0 electrons in it, about 0.9 eV above the valence band, and 2.0 empty states in it, about 4.0 eV above the valence band. Further empty levels lie down to about 0.2 eV under the conduction band.", "A learned potential (PET-OMat) gave DFT its first guesses, and looked for other minima only for other pairs. Also relaxed: O1–S (3.29 Å) from a pushed guess, 1.07 eV higher. O1–S (1.49 Å) doesn't count, since on relaxing one of the two atoms goes back to its own site. But the exchange of O1–S (1.49 Å) then leaves another defect, with an atom of O 1.4 Å from the nearest O site. That takes only about 8.3 eV, on the relaxation's k-points and with no further check, so the crystal may disorder more easily than its swap suggests. Further pairs were relaxed only with that potential, which puts O3–S (4.26 Å), O3–S (4.00 Å), O3–S (3.94 Å) and 2 more higher, though it can misrank them. The relaxation kept any symmetry that the pair has, which may be all that stops its atoms from going back."]}, "run_times": {"this_property": ["The learned potential PET-OMat, relaxations of a supercell with an antisite pair, 2 runs (108 atoms): 2.7 min (2 defect positions) and 4.2 min (6 defect positions) on 16 vCPUs (AMD EPYC).", "r²SCAN relaxation in a fixed cell, 5 runs (108 atoms, 4 k-points): from 40 s (5 steps) to 59 s (9 steps) on 16 vCPUs (AMD EPYC), summing to 3.9 min.", "r²SCAN single point, 9 runs: from 8 s (18 atoms, 96 k-points) to 74 s (108 atoms, 16 k-points) on 16 vCPUs (AMD EPYC), summing to 6.8 min.", "r²SCAN single point (18 atoms, 24 k-points): 8 s on 4 vCPUs (AMD EPYC).", "Together these used 4.7 vCPU-hours.", "Its runs, timed or not, include those on the perfect crystal."]}}